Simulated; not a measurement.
{"formula": "CaBi2O5", "space_group": "P2_1/c", "property": "orbital make-up of the electronic states", "method": {"name": "r²SCAN, with Löwdin's projections of the states", "program": "our DFT code", "known_error": "In our tests on 61 crystals, our DFT code and VASP agreed within 0.05 eV on a centre and 1 point on a share nine times in ten, but another choice of orbitals often changes a share by 10 to 60% of itself, and typically moves a centre by 0.1 eV, or by 0.3 for an early metal's d and 0.7 for a metal's p."}, "notes": ["Our DFT code projects the states on free atoms' orbitals, made orthogonal by Löwdin's method, and our own script averages over energy, so counts and shares are approximate.", "A shell's centre is the mean energy of the middle 80% of its filled states, over all its element's atoms, and its marks are the means around their 10% and 90% points. Its count includes its share of the bonds, so a formally empty shell has one too.", "What a shell has below the lowest energy that is counted, as in the 2s bands of N, O and F, is left out, so its count can be short.", "Energies are from the valence-band top, and states are counted down to −12 eV, or −17 for Bi 6s. A shell may have gaps between its marks, so its centre is a mean and needn't be a level. Weight in a distant band can pull a mark far out, and the centre too.", "The shares of the highest filled and the lowest empty state are means over any states that are degenerate with them. Those within 0.3 eV can differ, since a flatter band nearby can outweigh that state.", "The rest of the states lies in shells that aren't named, such as most elements' outer s, or in no orbital, as between the atoms. Most metals' empty p shells aren't projected on, so their neighbours' counts and shares take in part of that weight.", "The empty d shell of Ca is projected on for the shares, and not for the counts.", "The d shell of Ca is wide enough to take in part of the neighbours' states, so its weight in the filled states can be too high.", "These states are calculated without spin–orbit coupling, which would split Bi 6p.", "The remaining notes are on the crystal's structure and ground state.", "The gap in r²SCAN is typically 20 to 30% too narrow, by our tests."], "caution": "The crystal's structure or ground state is in some doubt; see the notes after the results.", "structure": {"cell": {"a": 5.867, "b": 11.841, "c": 8.886, "beta": 108.84}, "sites": [["Ca", "4e", 0.035, 0.0949, 0.1663], ["Bi", "4e", 0.3833, 0.6231, 0.0523], ["Bi", "4e", 0.4574, 0.0977, 0.8537], ["O", "4e", 0.2178, 0.5484, 0.1904], ["O", "4e", 0.2288, 0.7222, 0.49], ["O", "4e", 0.2724, 0.0272, 0.013], ["O", "4e", 0.3049, 0.2051, 0.3483], ["O", "4e", 0.3446, 0.5336, 0.8488]], "relaxed_in": "r²SCAN", "starting_structure": "a calculated one from the Alexandria database"}, "values": {"filled_shells": {"Bi 6s": {"electrons_per_atom": 1.4, "centre_eV": -8.76, "lower_mark_eV": -10.0, "upper_mark_eV": -2.7}, "Bi 6p": {"electrons_per_atom": 1.2, "centre_eV": -3.85, "lower_mark_eV": -4.8, "upper_mark_eV": -2.2}, "O 2p": {"electrons_per_atom": 5.0, "centre_eV": -2.41, "lower_mark_eV": -5.0, "upper_mark_eV": -1.1}}, "shares_within_0.3_eV_of_the_valence_band_top_percent": {"O 2p": 73, "Bi 6s": 17, "Bi 6p": 6, "Ca 3d": 2, "the rest": 2}, "shares_within_0.3_eV_of_the_conduction_band_bottom_percent": {"O 2p": 57, "Bi 6s": 28, "Bi 6p": 4, "Ca 3d": 3, "the rest": 9}, "shares_of_the_highest_filled_state_percent": {"O 2p": 75, "Bi 6s": 17, "Bi 6p": 5, "Ca 3d": 1, "the rest": 2}, "shares_of_the_lowest_empty_state_percent": {"O 2p": 54, "Bi 6s": 27, "Bi 6p": 6, "Ca 3d": 3, "the rest": 10}}, "ground_state": {"method": "r²SCAN", "program": "our DFT code", "energy_above_hull_meV_per_atom": 118, "magnetic_order": "none"}, "notes_on_the_results": {"notes": ["The remaining notes are on the crystal's structure and ground state.", "Another structure of this formula, one from the Materials Project in space group Pbca, lies 110 meV per atom below the crystal."]}, "run_times": {"this_property": ["Our DFT code, r²SCAN single point with density of states, 2 runs (32 atoms, 45 k-points, 350-point k-mesh for the density of states): 76 to 85 s each on 16 vCPUs (AMD EPYC).", "Of these, the runs added for the analysis of the shells (methods run: r²SCAN) used 23 vCPU-minutes.", "Of these, the runs added for the analysis of the band edges (methods run: r²SCAN) used 20 vCPU-minutes.", "A calculation may also rest on runs that weren't added for it."]}}